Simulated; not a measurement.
{"formula": "LiCrGeS3", "space_group": "P2_1/m", "property": "altermagnetism and spin splitting", "method": {"name": "r²SCAN+rVV10", "program": "dft", "known_error": "Its classing of a given order agreed with a second analysis for all 137 antiferromagnets in our tests, so it is as sure as the calculated order and structure."}, "notes": ["These values belong to the calculated collinear order, which may well not be the real one, and another order would have others.", "In the calculated order, spins are opposed in all of the Cr–Cr pairs at 3.39 Å and in none at 3.53 Å. The real crystal's pattern can be another.", "The remaining notes are on the crystal's structure and ground state.", "Without a U, the gap in r²SCAN+rVV10 of a compound with moments on an open d shell can be several times too narrow.", "r²SCAN+rVV10 can choose the wrong magnetic order, or give one to a crystal that really has none."], "values": {"is_altermagnet": false, "largest_spin_moment_within_a_sphere_μB": 2.7}, "structure": {"cell": {"a": 5.995, "b": 3.53, "c": 10.319, "beta": 101.71}, "sites": [["Li", "2e", 0.052, 0.25, 0.1527], ["Cr", "2e", 0.5491, 0.25, 0.1432], ["Ge", "2e", 0.3589, 0.25, 0.5633], ["S", "2e", 0.2527, 0.25, 0.9479], ["S", "2e", 0.6431, 0.25, 0.7606], ["S", "2e", 0.8356, 0.25, 0.3482]], "relaxed_in": "r²SCAN+rVV10", "starting_structure": "a calculated one from the Open Quantum Materials Database"}, "ground_state": {"method": "r²SCAN+rVV10", "program": "dft", "energy_above_hull_meV_per_atom": 17, "magnetic_order": "antiferromagnetic"}, "notes_on_the_results": {"notes": ["It isn't an altermagnet, since a translation takes one spin's atoms to the other's, which makes the two spins' bands the same at every k-point. None of the orders that were searched is one."]}}